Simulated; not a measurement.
{"formula": "Ba9Mg4N", "space_group": "I4/m", "property": "magnetic moments under pressure", "method": {"name": "r²SCAN, from cells of slightly less and more volume with the shape and atoms relaxed, at 0 K", "program": "dft", "known_error": "In our tests of r²SCAN on three strongly magnetic metals, the net moment's fall with pressure was within 12% of the measured one in two of them, but three times too small in YFe₂, and in 29 crystals whose d ln m/d ln V was 1 or more, another meta-GGA found no magnetic order in half, and typically differed by a factor of two in the rest."}, "caution": "Some of these results are doubtful; see the notes after them.", "values": {"log_moment_slope_with_log_volume": 0.44, "hydrostatic_bulk_modulus_GPa": 13.8}, "structure": {"cell": {"a": 14.414, "c": 6.143}, "sites": [["Ba", "2a", 0, 0, 0], ["Ba", "8h", 0.1036, 0.3678, 0], ["Ba", "8h", 0.3345, 0.5839, 0], ["Mg", "8h", 0.1255, 0.7609, 0], ["N", "2b", 0, 0, 0.5]], "relaxed_in": "r²SCAN", "starting_structure": "a calculated one, made by putting other elements into a structure from the Materials Project or the Crystallography Open Database and relaxing it with the learned potential PET-OMat"}, "ground_state": {"method": "r²SCAN", "program": "dft", "energy_above_hull_meV_per_atom": 50, "magnetic_order": "antiferromagnetic", "kind_of_order_is_decided_in_this_method": false}, "notes_on_the_results": {"notes": ["With 2% less and more volume (steps of 0.02 in ln V), and the shape and atoms relaxed, in the same magnetic order, the pressure changes by +0.29 and −0.27 GPa, which is a bulk modulus of 13.8 GPa. Each 1% of volume changes a by 0.32% and c by 0.35%.", "The integral of the spin density's size, which is 0.37 μB per atom, changes by −0.99% when squeezed and by +0.75% when stretched, so d ln m/d ln V is 0.44.", "Its elastic constants didn't settle whether the structure is mechanically stable, and these results are for it with its symmetry kept.", "The remaining notes are on the crystal's structure and ground state.", "The magnetic order is undecided, since the lowest states are too close to rank with confidence. Only some starts reach its moments, and DFT often gives such a metal moments that the real one lacks, so this one's may not be real.", "In its magnetic order, a distortion strains the crystal by up to 1.5% and shifts atoms by up to 0.09 Å, which is averaged out in the structure that is given."]}, "run_times": {"this_property": ["r²SCAN relaxation in a fixed cell, 7 runs (14 atoms, 160 k-points, spin-polarised): from 5.0 min (1 step) to 21 min (4 steps) on 16 vCPUs (Intel Xeon), summing to 77 min."]}}